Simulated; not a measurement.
{"formula": "Sb2Se3", "space_group": "Pnma", "property": "point defect", "of": {"defect": "C on Sb's site", "site": ["Sb", "4c", 0.3552, 0.25, 0.9615]}, "method": {"name": "HSE06 supercell at one k-point, with the atoms relaxed from where r²SCAN+rVV10 left them after a search in PBEsol, and corrected for its size, with r²SCAN+rVV10's changes of energy in a larger supercell of 120 atoms", "program": "VASP 6.6.1, with our DFT code for the band gap and the permittivities, and pydefect 0.10.1 for the correction", "known_error": "This sort of defect wasn't checked systematically, but donors' levels deeper than 0.1 eV were 0.3 eV from measured ones on average, and anion vacancies' 0.5 eV; those tests had no larger supercell and no relaxation in the hybrid. This method failed a later check on impurities of many sorts, though it would have passed without the cases in Ge. It missed 11 of 52 measured levels, and we allowed at most a fifth. With each missed one put at a band edge, it was off by 17% of the gap on average, and a guess of mid-gap by 24%. That leaves out 54 more, which it hadn't settled or hadn't been run for. Of the 33 in hosts other than Ge it missed 2, and was off by 9%, against that guess's 24%."}, "notes": ["Only the nearest neighbours are listed, so longer bonds may be left out. An element's sites are numbered in the order in which the structure lists them.", "The remaining notes are on the crystal's structure and ground state.", "Without spin–orbit coupling, a narrow gap in r²SCAN+rVV10 of a compound of Sb, Te, Hg or Tl can be too wide as well as too narrow."], "values": {"host_band_gap_eV": 1.45, "stable_charges": [1, 0, -1], "transition_levels": [{"charges": "+1/0", "above_valence_band_eV": 1.0, "below_conduction_band_eV": 0.44}, {"charges": "0/-1", "above_valence_band_eV": 1.32, "below_conduction_band_eV": 0.12}]}, "structure": {"cell": {"a": 12.011, "b": 3.989, "c": 11.603}, "sites": [["Sb", "4c", 0.0302, 0.25, 0.1709], ["Sb", "4c", 0.3552, 0.25, 0.9615], ["Se", "4c", 0.0531, 0.25, 0.6287], ["Se", "4c", 0.2104, 0.25, 0.306], ["Se", "4c", 0.3721, 0.25, 0.5542]], "relaxed_in": "r²SCAN+rVV10", "starting_structure": "a measured one from the Crystallography Open Database"}, "ground_state": {"method": "r²SCAN+rVV10", "program": "our DFT code", "energy_above_hull_meV_per_atom": 0, "magnetic_order": "none"}, "notes_on_the_results": {"notes": ["Charges from +1 to −1 were calculated, in a supercell of 60 atoms whose images lie 11.6 Å apart. There, at one mean-value k-point, away from Γ, VASP relaxed 37 defect structures with PBEsol, and then, with r²SCAN+rVV10, the best at each charge that the defect held. A relaxation stops, often at its first step in the second functional, once it is predicted to gain under 4 meV more in the first or 8 meV in the second, and that gain is counted. One that runs out of steps may have up to 50 meV left. The size correction (after Kumagai and Oba) uses a static permittivity of 13 to 111 by axis. Each of two sites of Sb had its own search through the charges. The numbers here are for the site Sb2, on which the defect costs least in r²SCAN+rVV10, to within 0.05 eV, at a charge of 0.", "VASP then relaxed the perfect cell and three of the defect's structures in HSE06, on the same lattice but without dispersion forces. The perfect cell's atoms moved by up to 0.04 Å, which gained 0.24 eV, and the defect's structures were given the same moves beforehand. The valence-band top is the perfect cell's highest level, moved by r²SCAN's step from its k-point to the true top. The gap of 1.45 eV is HSE06's by our DFT code on r²SCAN's structure, plus the 0.04 eV by which relaxing widened it at the cell's k-point. These values leave out spin–orbit coupling, which narrows the ground state's gap by 0.08 eV.", "With r²SCAN+rVV10, VASP also relaxed the states that are stable or nearly so in a larger supercell, of 120 atoms whose images lie 16.7 Å apart, and corrected them likewise. That changed their energies by −0.14 eV at +1, −0.11 eV at 0 and −0.11 eV at −1. HSE06 wasn't run in that cell, and its energies at those charges are given the same changes.", "As the Fermi level rises through the gap, the defect's charge goes from +1 to 0, then −1. (+1/0) lies 1.00 eV above the valence-band top and 0.44 eV below the conduction-band bottom. (0/−1) lies 1.32 eV above the valence-band top and 0.12 eV below the conduction-band bottom.", "Counting from the valence-band top, the study from r²SCAN+rVV10's energies, in HSE06's gap of 1.41 eV on r²SCAN's structure, has (+1/0) at 0.94 eV; (0/−1) at 1.25 eV.", "At a charge of −1, it has 3 Se at 1.91 Å, where Sb had 5 Se at 2.56 to 2.97 Å (of which 2 Se are now 3.55 Å away), and lies 0.9 Å off the site. At a charge of 0, with one unpaired electron and 56% of the atoms' spin on one C, it has 3 Se at 1.89 Å, where Sb had 5 Se at 2.56 to 2.97 Å (of which 2 Se are now 3.76 Å away), and lies 1.2 Å off the site. At a charge of +1, it has 3 Se at 1.83 to 1.86 Å, where Sb had 5 Se at 2.56 to 2.97 Å (of which 2 Se are now 3.91 Å away), and lies 1.4 Å off the site.", "The defect's own relaxation in HSE06 gained 0.03 eV at +1, 0.03 eV at 0 and 0.04 eV at −1.", "The levels on the other site are only for information, and are from r²SCAN+rVV10's energies in the first supercell, counted from HSE06's valence-band top. On Sb1 it costs 0.03 eV less in mid-gap, and has (+1/−1) at 1.03 eV.", "The functionals r²SCAN+rVV10, HSE06 and DD-RSH-CAM agree that this defect can turn positive (a donor level) or negative (an acceptor level), and that it is stable at a charge of +1, 0 and −1. A level counts here however deep it is, and needn't dope the crystal. Of the levels that can be compared, (0/−1) differs most: r²SCAN+rVV10, HSE06 and DD-RSH-CAM put it 89%, 91% and 94% of the way up their gaps, and differ by 5% of the gap. These results aren't independent: each hybrid starts from r²SCAN+rVV10's structures and spins and tries no other charge, and r²SCAN+rVV10 takes HSE06's band edges.", "Across a series of dopants on Sb's site in this crystal, r²SCAN+rVV10, HSE06 and DD-RSH-CAM mostly agree on the trend of the levels that all three give as values. Among 8 dopants, 13 pairs of those levels have the same charges and lie at least 5% of the gap apart in some functional, and all three put 12 of these pairs in the same order. That leaves out any level that one of them doesn't settle, on which they may agree less. On whether a dopant can turn positive, negative, both or neither anywhere in the gap, they agree for 10 of the 10 whose stable charges all three give."]}, "run_times": {"this_property": ["Our DFT code, r²SCAN single point (20 atoms, 20 k-points): 16 s on 4 vCPUs (AMD EPYC).", "Our DFT code, r²SCAN single point (20 atoms, 84 k-points): 13 s on 16 vCPUs (AMD EPYC).", "Our DFT code, r²SCAN single point with band energies, 3 runs (20 atoms, 20 k-points): from 10 s (bands at 41 k-points) to 18 s (bands at 59 k-points) on 16 vCPUs (AMD EPYC), summing to 44 s.", "Our DFT code, r²SCAN single point with band energies (20 atoms, 32 k-points, bands at 4 k-points): 24 s on 4 vCPUs (AMD EPYC).", "Our DFT code, HSE06 single point with band energies (20 atoms, 32 k-points, bands at 4 k-points): 4.3 min on 32 vCPUs (AMD EPYC).", "Our DFT code, r²SCAN DFPT Γ-point phonons, permittivity and Born charges with their ground state (20 atoms, 40 k-points, 240-point k-mesh for the density and further k-points of its own for the field's response): 8.1 min on 16 vCPUs (AMD EPYC).", "Our DFT code, r²SCAN DFPT Γ-point phonons with their ground state (20 atoms, 162 k-points): 3.9 min on 16 vCPUs (AMD EPYC).", "pydefect, finite-size charge corrections, 39 runs: 2 to 4 s each on 4 vCPUs, summing to 1.9 min.", "Its runs, timed or not, include those on the perfect crystal, and the semilocal search for the defect's structures."]}}